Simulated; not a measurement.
{"formula": "Al4VO7", "space_group": "Cmcm", "property": "dielectric response", "method": {"name": "r²SCAN+U (U = 1 eV on V) finite displacements for the vibrations and the Born charges, by forces and Berry phases, and HSE06 perturbation theory for the electronic permittivity, at 0 K, in its magnetic order", "program": "dft", "known_error": "In our tests of this method on magnetic insulators in which HSE06 gave a value, most of them with a U, the electronic permittivity was typically 5% from the measured one (12 crystals, whose mean errors reached 10%), and the static one typically 7% (15, many measured at room temperature, whose mean errors reached 21%)."}, "notes": ["Perturbation theory here doesn't take r²SCAN with spin, so the electronic permittivity is HSE06's, on the same structure.", "The indices and the reflectance, at normal incidence, hold well below the gap and above the vibrations, and the polarisability is by Clausius and Mossotti's relation. A single permittivity is a mean over directions, and the single index and the reflectance follow from the mean electronic permittivity. The principal indices are listed lowest first, and the birefringence is their spread.", "Tensors have x along a and y in the plane of a and b, and a Born tensor is that of the atom at its site's listed position, with a row for each direction of the field. An element's sites are numbered in the structure's order.", "The listed frequencies are harmonic, at Γ and transverse, with each degenerate set given once. Stability away from Γ wasn't calculated.", "The remaining notes are on the crystal's structure and ground state.", "In our tests on oxides, the gap in r²SCAN with a U missed measured ones by 0.5 eV on average, and was about as often too wide as too narrow.", "r²SCAN+U can choose the wrong magnetic order, or give one to a crystal that really has none."], "caution": "The crystal's structure or ground state is in some doubt; see the notes after the results.", "structure": {"cell": {"a": 12.802, "b": 7.168, "c": 5.991}, "sites": [["Al", "8e", 0.1948, 0, 0], ["Al", "8g", 0.1126, 0.3424, 0.25], ["V", "4c", 0, 0.771, 0.25], ["O", "4c", 0, 0.4787, 0.25], ["O", "8g", 0.2294, 0.4812, 0.25], ["O", "16h", 0.1168, 0.199, 0.0134]], "relaxed_in": "r²SCAN+U (U = 1 eV on V)", "starting_structure": "a calculated one from the Alexandria database"}, "values": {"static_permittivity": 6.41, "electronic_permittivity": 2.89, "ionic_permittivity": 3.52, "refractive_index": 1.7, "principal_refractive_indices": [1.678, 1.712, 1.713], "birefringence": 0.035, "reflectance_below_the_gap": 0.067, "electronic_polarisability_Å3_per_formula_unit": 12.7, "static_permittivity_tensor": [[6.5, 0, 0], [0, 5.62, 0], [0, 0, 7.12]], "electronic_permittivity_tensor": [[2.93, 0, 0], [0, 2.81, 0], [0, 0, 2.93]], "born_charges_e": [{"site": "Al1", "mean": 2.71, "tensor": [[2.71, 0, 0], [0, 2.72, -0.1], [0, -0.03, 2.71]]}, {"site": "Al2", "mean": 2.65, "tensor": [[2.71, 0.1, 0], [-0.13, 2.61, 0], [0, 0, 2.62]]}, {"site": "V", "mean": 2.17, "tensor": [[2.2, 0, 0], [0, 1.72, 0], [0, 0, 2.59]]}, {"site": "O1", "mean": -1.82, "tensor": [[-1.94, 0, 0], [0, -2.12, 0], [0, 0, -1.42]]}, {"site": "O2", "mean": -1.87, "tensor": [[-2.09, -0.41, 0], [-0.34, -1.5, 0], [0, 0, -2.02]]}, {"site": "O3", "mean": -1.83, "tensor": [[-1.73, 0.19, -0.28], [0.29, -1.81, -0.2], [-0.24, -0.22, -1.95]]}], "infrared_active_frequencies_cm-1": [178, 225, 225, 226, 235, 278, 279, 301, 313, 359, 370, 400, 419, 438, 463, 558, 594, 652, 690, 707, 743, 760, 763, 825, 827, 854, 873], "permittivity_that_each_adds": [0.1, 0.52, 0.0, 0.19, 0.04, 0.02, 0.25, 0.05, 0.32, 0.14, 0.22, 0.0, 0.0, 0.02, 0.04, 0.14, 0.24, 0.29, 0.07, 0.24, 0.05, 0.28, 0.04, 0.05, 0.01, 0.17, 0.02], "other_optical_frequencies_cm-1": [83, 110, 124, 171, 177, 178, 214, 217, 225, 237, 241, 273, 280, 287, 294, 327, 338, 342, 371, 380, 409, 436, 490, 505, 606, 609, 635, 643, 663, 697, 703, 709, 710, 734, 746, 750, 807, 821, 827, 834, 840, 865], "highest_polar_longitudinal_frequency_cm-1": 970}, "ground_state": {"method": "r²SCAN+U", "program": "dft", "energy_above_hull_meV_per_atom": 103, "magnetic_order": "antiferromagnetic"}, "notes_on_the_results": {"notes": ["Of the 3.52 that the ions add to the mean permittivity, 0.52 comes from the vibration at 225 cm⁻¹ (kinetic energy 84% O and 12% V), 0.32 from that at 313 cm⁻¹ (82% O and 17% Al) and 0.29 from that at 652 cm⁻¹ (60% Al and 40% O). The lowest vibration that adds 0.1 or more is at 178 cm⁻¹ (70% O, 19% Al and 12% V), and adds 0.10. The polar vibrations' mean frequency, weighted by what each adds and taken over inverse squares, is 334 cm⁻¹.", "The lowest optical vibration's kinetic energy is 65% O, 20% V and 15% Al, and the highest one's 77% O and 23% Al.", "The structure's symmetry forbids piezoelectricity.", "For comparison, the crystal was relaxed again and calculated wholly in PBEsol, with a U of 2.4 eV on V. Its volume there is 0.1% larger. Its gap on the k-mesh is then 1.22 eV. That gives a mean electronic permittivity of 3.24 and a static one of 7.06, with the lowest vibration at 75 cm⁻¹. That relaxation, and any run in PBEsol with phonons or Berry phases, count in this record's times, but not in its values.", "The remaining notes are on the crystal's structure and ground state.", "The lowest calculated mixture of competing phases rests on the fitted energy of V, with which that metal's compounds are usually off by 0.1 eV for each of its atoms, and seldom by over 0.3. Alloys and other metal-rich compounds of V are left out in r²SCAN+U, and one of them might lower the mixture."]}, "run_times": {"this_property": ["r²SCAN+U finite-difference Γ-point phonons with their ground state (24 atoms, 75 k-points, spin-polarised): 9.2 min on 16 vCPUs (AMD EPYC).", "r²SCAN+U single point with Berry-phase polarisation, 24 runs (24 atoms, 80 k-points, spin-polarised): 11 to 28 s each on 16 vCPUs (AMD EPYC), summing to 8.0 min.", "HSE06 single point (24 atoms, 16 k-points, spin-polarised): 35 s on 16 vCPUs (AMD EPYC).", "HSE06 DFPT permittivity and Born charges with their ground state (24 atoms, 16 k-points, further k-points of its own for the field's response, spin-polarised): 2.4 min on 32 vCPUs (AMD EPYC).", "PBEsol+U single point (24 atoms, 36 k-points, spin-polarised): 20 s on 4 vCPUs (AMD EPYC).", "PBEsol+U single point (24 atoms, 160 k-points, spin-polarised): 21 s on 16 vCPUs (AMD EPYC).", "PBEsol+U relaxation (24 atoms, 36 k-points, spin-polarised, 6 steps): 17 s on 16 vCPUs (AMD EPYC).", "PBEsol+U single point with band energies, 2 runs (24 atoms, 160 k-points, spin-polarised): 21 s (bands at 8 k-points) and 28 s (bands at 58 k-points) on 16 vCPUs (AMD EPYC).", "PBEsol+U DFPT Γ-point phonons, permittivity and Born charges with their ground state (24 atoms, 96 k-points, further k-points of its own for the field's response, spin-polarised): 2.7 min on 16 vCPUs (AMD EPYC).", "Together these used 7.2 vCPU-hours."]}}